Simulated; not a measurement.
{"formula": "ZrPt6Ga", "space_group": "P4/mmm", "property": "relaxed structure and formation energy", "method": {"name": "r²SCAN", "program": "our DFT code", "known_error": "On alloys and other crystals with few anions or none in our tests, it missed measured formation enthalpies by 0.05 eV per atom and volumes by 1.5% on average. Its competing phases and elements may have used any of our builds. Put on one zero, their energies agreed within 0.13 meV per atom in nine of ten, but about one magnetic run in fifty ended in another state."}, "notes": ["A learned potential took the relaxation's first steps, and DFT finished it. No distortion of lower symmetry was looked for, except any that an order of spins or orbitals brings, so the crystal may be unstable against one.", "The values with spin–orbit coupling rest on a further run, with no atom moved. All the others leave it out. In our tests on six compounds, our DFT code and VASP differed by 0.01 eV per atom on average in the coupling's effect on the formation energy.", "The hull is built from a list of measured and predicted phases of these elements, in the same method. Most of those were relaxed by a learned potential and then loosely by DFT, which in a few left the potential's cell as it was.", "In our tests the cohesive energies of 22 transition metals missed by 0.4 eV per atom on average, and a compound carries its elements' errors in proportion.", "The states at the Fermi level are averaged over about 0.1 eV.", "A label such as Pt1 counts that element's sites, in the structure's order.", "The formation energy is relative to ω-Zr (lower in r²SCAN than its usual form), fcc Pt and α-Ga.", "Our list of phases has no other structure of this formula, so none was compared."], "structure": {"cell": {"a": 3.982, "c": 7.879}, "sites": [["Zr", "1a", 0, 0, 0], ["Pt", "1c", 0.5, 0.5, 0], ["Pt", "1d", 0.5, 0.5, 0.5], ["Pt", "4i", 0, 0.5, 0.2541], ["Ga", "1b", 0, 0, 0.5]], "relaxed_in": "r²SCAN", "before_relaxation": {"source": "a calculated one from the Alexandria database", "space_group": "P4/mmm", "cell": {"a": 4.014, "c": 7.952}, "sites": [["Zr", "1a", 0, 0, 0], ["Pt", "1c", 0.5, 0.5, 0], ["Pt", "1d", 0.5, 0.5, 0.5], ["Pt", "4i", 0, 0.5, 0.2538], ["Ga", "1b", 0, 0, 0.5]]}}, "values": {"formation_energy_eV_per_atom": -0.806, "energy_above_hull_meV_per_atom": 0, "cohesive_energy_eV_per_atom": 6.13, "band_gap_eV": 0.0, "states_at_fermi_level_per_eV_per_atom": 0.5, "unenhanced_sommerfeld_coefficient_mJ_per_K2_per_mol_of_atoms": 1.18, "density_g_per_cm3": 17.7, "volume_Å3_per_atom": 15.62, "magnetic_order": "none", "formation_energy_with_spin_orbit_eV_per_atom": -0.773, "band_gap_with_spin_orbit_eV": 0.0, "states_at_fermi_level_with_spin_orbit_per_eV_per_atom": 0.5, "dimensions_of_bonding": 3, "is_polar": false, "nearest_neighbours_Å": {"Pt–Ga": 2.78, "Pt–Pt": 2.78, "Zr–Pt": 2.82}, "neighbours": {"Zr": "12 Pt at 2.82 Å [cuboctahedron]", "Pt1": "4 Zr at 2.82 Å and 8 Pt at 2.82 Å [cuboctahedron]", "Pt2": "8 Pt at 2.78 Å and 4 Ga at 2.82 Å [cuboctahedron]", "Pt3": "8 Pt (2 at 2.78 and 6 at 2.82 Å), 2 Ga at 2.78 Å and 2 Zr at 2.82 Å [cuboctahedron]", "Ga": "12 Pt (8 at 2.78 and 4 at 2.82 Å) [cuboctahedron]"}, "shortest_distances_of_other_pairs_Å": {"Zr–Ga": 3.94, "Zr–Zr": 3.98, "Ga–Ga": 3.98}, "lowest_mixture_of_other_formulas": [{"formula": "Zr2Pt9Ga", "space_group": "P4/mmm", "share_of_atoms": 0.75, "formation_energy_eV_per_atom": -0.913, "structure_is_from": "Alexandria"}, {"formula": "Pt3Ga", "space_group": "P4/mbm", "share_of_atoms": 0.25, "formation_energy_eV_per_atom": -0.48, "structure_is_from": "the Materials Project"}], "energy_above_that_mixture_meV_per_atom": -2}, "notes_on_the_results": {"notes": ["The relaxed crystal is itself among the listed phases, one from Alexandria.", "No lower state came from starting with parallel spins."]}, "run_times": {"relaxation_and_ground_state": ["The learned potential PET-MAD, first guess at the structure, which DFT may not use (8 atoms): 12 s on 4 vCPUs (AMD EPYC).", "Our DFT code, r²SCAN single point, 5 runs (8 atoms): from 7 s (294 k-points, light settings) to 15 s (810 k-points) on 4 vCPUs (AMD EPYC), summing to 55 s.", "Our DFT code, r²SCAN relaxation (8 atoms, 294 k-points, 5 steps): 13 s on 4 vCPUs (AMD EPYC).", "Our DFT code, r²SCAN relaxation (8 atoms, 810 k-points, 4 steps): 11 s on 16 vCPUs (AMD EPYC).", "Our DFT code, r²SCAN single point with band energies (8 atoms, 384 k-points, bands at 178 k-points): 18 s on 4 vCPUs (AMD EPYC).", "Our DFT code, r²SCAN single point with density of states (8 atoms, 144 k-points, 1,152-point k-mesh for the density of states): 17 s on 4 vCPUs (AMD EPYC).", "Our DFT code, r²SCAN+SOC single point with density of states (8 atoms, 144 k-points, 1,152-point k-mesh for the density of states): 18 s on 16 vCPUs (AMD EPYC).", "Together these used 15 vCPU-minutes."]}}